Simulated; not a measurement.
{"formula": "ThRu2", "space_group": "Fd-3m", "property": "orbital make-up of the electronic states", "method": {"name": "r²SCAN, with Löwdin's projections of the states", "program": "our DFT code", "known_error": "In our tests on 61 crystals, our DFT code and VASP agreed within 0.05 eV on a centre and 1 point on a share nine times in ten, but another choice of orbitals often changes a share by 10 to 60% of itself, and typically moves a centre by 0.1 eV, or by 0.3 for an early metal's d and 0.7 for a metal's p."}, "notes": ["Our DFT code projects the states on free atoms' orbitals, made orthogonal by Löwdin's method, and our own script averages over energy, so counts and shares are approximate.", "A shell's centre is the mean energy of the middle 80% of its filled states, over all its element's atoms, and its marks are the means around their 10% and 90% points. Its count includes its share of the bonds, so a formally empty shell has one too.", "Energies are from the Fermi level, and states are counted down to −12 eV, or −17 for Th 6d. A shell may have gaps between its marks, so its centre is a mean and needn't be a level. Weight in a distant band can pull a mark far out, and the centre too.", "Densities of states are of both spins, and are converged to about 5%, except beside narrow peaks and in dips. Those at the Fermi level are averaged over about 0.1 eV, so beside a steep edge they take in its tail.", "The rest of the states lies in shells that aren't named, such as most elements' outer s, or in no orbital, as between the atoms. Most metals' empty p shells aren't projected on, so their neighbours' counts and shares take in part of that weight.", "The d shell of Th is wide enough to take in part of the neighbours' states, so its weight in the filled states and at the Fermi level can be too high.", "The f shell of Th is empty in the free atom, so its count is mixed in from other states, and its weight in the filled states and at the Fermi level depends much on the projection.", "These states are calculated without spin–orbit coupling, which would split Th 5f and Th 6d.", "The remaining notes are on the crystal's structure and ground state.", "The magnetic orders were compared without spin–orbit coupling, which is strong on Ru, and can change which is lowest."], "caution": "The crystal's structure or ground state is in some doubt; see the notes after the results.", "values": {"filled_shells": {"Th 6d": {"electrons_per_atom": 2.7, "centre_eV": -2.76, "lower_mark_eV": -4.5, "upper_mark_eV": -0.8}, "Th 5f": {"electrons_per_atom": 0.7, "centre_eV": -1.71, "lower_mark_eV": -3.7, "upper_mark_eV": -0.4}, "Ru 4d": {"electrons_per_atom": 7.2, "centre_eV": -2.4, "lower_mark_eV": -4.3, "upper_mark_eV": -0.5}}, "states_at_the_fermi_level_per_eV_per_atom": 1.06, "mean_states_per_eV_per_atom_in_ranges_from_the_fermi_level": {"−1.5 to 0 eV": 1.27, "−0.3 to 0 eV": 0.82, "0 to 0.3 eV": 1.07, "0 to 1.5 eV": 0.85}, "shares_at_the_fermi_level_percent": {"Ru 4d": 75, "Th 6d": 14, "Th 5f": 5, "the rest": 5}, "states_at_the_fermi_level_per_eV_per_atom_of_its_element": {"Th 6d": 0.44, "Th 5f": 0.16, "Ru 4d": 1.2}}, "structure": {"origin_choice": 2, "cell": {"a": 7.638}, "sites": [["Th", "8a", 0.125, 0.125, 0.125], ["Ru", "16d", 0.5, 0.5, 0.5]], "relaxed_in": "r²SCAN", "starting_structure": "a measured one from the Crystallography Open Database"}, "ground_state": {"method": "r²SCAN", "program": "our DFT code", "energy_above_hull_meV_per_atom": 59, "magnetic_order": "ferrimagnetic", "kind_of_order_is_decided_in_this_method": false}, "notes_on_the_results": {"notes": ["Within 1.5 eV of the Fermi level the density of states, per eV and atom and averaged over about 0.1 eV, is highest (2.19) at −0.65 eV. It stays above half of that from −1.08 to −0.38 eV. Within 1.5 eV of the Fermi level it is lowest (0.55) at +1.35 eV.", "The remaining notes are on the crystal's structure and ground state.", "The magnetic order is undecided, since the lowest states are too close to rank with confidence. DFT often gives a metal weak moments that the real one lacks, so this one's may not be real.", "In its magnetic order, a distortion strains the crystal by up to 0.8%, which is averaged out in the structure that is given."]}, "run_times": {"this_property": ["Our DFT code, r²SCAN single point with density of states (12 atoms, 8×8×8 k-mesh, 14×14×14 k-mesh for the density of states, spin-polarised): 1.9 min on 16 vCPUs (AMD EPYC)."]}}